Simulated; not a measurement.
{"formula": "Nb14S5", "space_group": "Pnma", "property": "lattice thermal conductivity", "of": {"temperature_K": 600}, "method": {"name": "the phonons' Boltzmann equation with three-phonon, four-phonon and isotope scattering but none by electrons, and wave-like tunnelling between branches, on forces from r²SCAN", "program": "The DFT code, phono3py 4.13 and FourPhonon 1.3, with our own scripts for the force constants", "known_error": "Our test against measurement left out runs that failed such a check."}, "notes": ["In r²SCAN the crystal has no gap, or one of under 0.1 eV. Heat that electrons carry, which is most of a good metal's, is left out, and so is their scattering of phonons. In our test, InAs, InSb and black phosphorus, whose calculated gaps are under 0.1 eV, came within 13% of their measured conductivities. Cu, TiC and θ-TaN came within 15% of the lattice's part in published calculations that have that scattering, but W was 4 times as high. Al was about 2 to 3.5 times as high as published even without it. TiN, HfN, TaC and NbC, which were checked for their high values, were 4 to 9 times as high as published lattice parts.", "An element's sites are numbered in the order in which the structure lists them.", "The supercells' electrons are smeared by 0.2 eV, which weakens any anomaly that comes from the Fermi surface.", "Wavevectors q are in the reciprocal axes of the conventional cell."], "caution": "Some of these results are doubtful; see the notes after them.", "values": {"conductivity_W_per_m_K": null}, "structure": {"cell": {"a": 18.58, "b": 3.39, "c": 19.852}, "sites": [["Nb", "4c", 0.0079, 0.25, 0.2265], ["Nb", "4c", 0.102, 0.25, 0.3645], ["Nb", "4c", 0.1188, 0.25, 0.8333], ["Nb", "4c", 0.1385, 0.25, 0.5201], ["Nb", "4c", 0.1705, 0.25, 0.1516], ["Nb", "4c", 0.201, 0.25, 0.6779], ["Nb", "4c", 0.2553, 0.25, 0.2963], ["Nb", "4c", 0.2813, 0.25, 0.9195], ["Nb", "4c", 0.2986, 0.25, 0.5346], ["Nb", "4c", 0.3597, 0.25, 0.758], ["Nb", "4c", 0.43, 0.25, 0.1211], ["Nb", "4c", 0.4488, 0.25, 0.6155], ["Nb", "4c", 0.4502, 0.25, 0.4486], ["Nb", "4c", 0.4668, 0.25, 0.9558], ["S", "4c", 0.0966, 0.25, 0.034], ["S", "4c", 0.2892, 0.25, 0.0799], ["S", "4c", 0.3223, 0.25, 0.411], ["S", "4c", 0.3786, 0.25, 0.2386], ["S", "4c", 0.4857, 0.25, 0.8224]], "relaxed_in": "r²SCAN", "starting_structure": "a measured one from the Crystallography Open Database"}, "ground_state": {"method": "r²SCAN", "program": "dft", "energy_above_hull_meV_per_atom": 0, "magnetic_order": "none"}, "notes_on_the_results": {"notes": ["The conductivity isn't settled, since the mesh of phonons is too coarse for it.", "The solution itself came to 3.81 W/(m K), as a mean over directions. That and the figures below may be far off, and count as no values. The force constants were fitted to the forces in 36 randomly displaced supercells, without the long-range forces of Born charges, which need a gap.", "By direction, the solution came to 2.86 W/(m K) along a, 5.79 along b and 2.79 along c. These values by direction aren't settled, since the mesh of phonons is too coarse for them.", "The heat capacity is 2.46 MJ/(m³ K). In displacements as large as classical thermal motion's, the cubic forces are 20% of the harmonic ones. The strongest bonds set that figure, which says little of a loosely held atom. Over all the modes, most of which carry little heat, the phonons' widths are on average 1.7% of their frequencies. Four-phonon collisions make 6% of the scattering of those that carry the heat.", "Half of the heat is carried by phonons below 77 cm⁻¹, and nine tenths below 135, in a spectrum that reaches 405. Half is carried by free paths of over 18 nm, in modes that hold 1.1% of the heat capacity. Half is carried by phonons that are faster than 3.0 km/s, and half by those that live longer than 6.3 ps. These medians follow whichever modes still carry the heat, so more scattering can raise them.", "By frequency, 18% of the heat is carried below 40 cm⁻¹, and from there, in steps of 20 cm⁻¹, the shares are 9, 27, 14, 14, 9 and 5%, with 4% above 160. By branch, counted from the lowest at each wavevector, the first 6 carry 12, 12, 9, 4, 3 and 2%, and the other 222 together 59%.", "These are the 8 modes with the largest shares of the heat on this mesh of 45 wavevectors, each with its number of equivalent wavevectors, its frequency, speed and lifetime, and their joint share: branch 8 at q = (1/3, 0, 1/3), ×4, 51 cm⁻¹, 6.0 km/s, 20 ps, 5.5%; branch 1 at q = (1/3, 1/5, 1/3), ×8, 71 cm⁻¹, 3.1 km/s, 7.2 ps, 3.2%; branch 3 at q = (0, 0, 1/3), ×2, 34 cm⁻¹, 5.8 km/s, 28 ps, 3.1%; branch 3 at q = (1/3, 0, 0), ×2, 37 cm⁻¹, 5.9 km/s, 22 ps, 2.9%; branch 24 at q = (0, 1/5, 0), ×2, 116 cm⁻¹, 4.4 km/s, 9.0 ps, 2.9%; branch 2 at q = (1/3, 1/5, 1/3), ×8, 72 cm⁻¹, 3.0 km/s, 5.8 ps, 2.5%; branch 2 at q = (1/3, 0, 1/3), ×4, 28 cm⁻¹, 3.4 km/s, 25 ps, 2.2%; branch 2 at q = (1/3, 0, 0), ×2, 20 cm⁻¹, 3.3 km/s, 47 ps, 2.0%. The modes nearest Γ also stand for the longer waves that the mesh misses, so their shares, and those of the lowest frequencies, depend on the mesh.", "It would be 6% higher without four-phonon scattering, the same with one isotope of each element, and the same by relaxation times, which treat every collision as resisting the flow. Tunnelling between modes gives 11% of it, or 0.42 W/(m K), which is left out of the shares of the heat above. Our own correction for the longest sound waves, which phono3py's mesh samples poorly, gives 6% of the conductivity. In grains of 100 nm, whose walls scatter every phonon, it is 3.04 W/(m K), or 80% as much. That includes 0.42 W/(m K) of tunnelling, which was calculated again with the walls' scattering added to the modes' widths. Of the heat in those grains, tunnelling aside, half is carried below 82 cm⁻¹ and nine tenths below 145, and the lowest three branches carry 28%. Tunnelling isn't calculated again for the mean values without four-phonon scattering and with one isotope of each element, but is held at 0.42 W/(m K).", "By the fitted force constants, the lowest optical mode at Γ is 52 cm⁻¹, with 90% of its kinetic energy on Nb (12% on Nb1 and 11% on Nb10); and the lowest mode of the waves that double the cell, at q = (0, 0, 1/2), is 28 cm⁻¹, moving the atoms mostly along a, with 89% of its kinetic energy on Nb and 11% on S. Under 40 cm⁻¹ the fit can be off by tens of cm⁻¹, and can hide a weak instability. A mode can be low because its atoms are heavy, so these shares needn't show which atom is held most loosely.", "A separate calculation of its harmonic spectrum, by frozen waves, found no imaginary mode at its own wavevectors."]}, "run_times": {"this_property": ["Drawing of randomly displaced supercells: 15 s on 4 vCPUs (AMD EPYC).", "r²SCAN single point, 22 runs: from 3.2 min (304 atoms, 4 k-points) to 17 min (304 atoms, 2×2×2 k-mesh) on 16 vCPUs, summing to 2.8 h.", "r²SCAN single point, 18 runs: from 3.6 min (304 atoms, 12 k-points) to 18 min (380 atoms, 2×2×2 k-mesh) on 32 vCPUs, summing to 2.1 h.", "phono3py and FourPhonon, phonon Boltzmann transport with three-phonon scattering and randomly sampled four-phonon processes, after a fit of force constants to given forces (76 atoms, 45 three-phonon q-points): 45 min on 16 vCPUs (AMD EPYC).", "Together these used 125 vCPU-hours."]}}